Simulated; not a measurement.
{"formula": "BaAgAs", "space_group": "P6_3/mmc", "property": "point defect", "of": {"defect": "Ba vacancy"}, "method": {"name": "r²SCAN+rVV10 supercell at one k-point, searched from several starting structures in PBEsol, corrected for its size, and set against HSE06's band edges", "program": "VASP 6.6.1, with our DFT code for the band edges and the permittivity, and pydefect 0.10.1 for the correction"}, "notes": ["Charges from +2 to −2 were calculated, in a supercell of 48 atoms whose images lie 12.0 Å apart. There, at one mean-value k-point, away from Γ, VASP relaxed seven defect structures with PBEsol, and then, with r²SCAN+rVV10, the best at each charge that the defect held. A relaxation stops, often at its first step in the second functional, once it is predicted to gain under 4 meV more in the first or 8 meV in the second, and that gain is counted. One that runs out of steps may have up to 50 meV left. The size correction (after Kumagai and Oba) uses a static permittivity of 20 to 22 by axis, from our DFT code's perturbation theory with r²SCAN. That functional gives this crystal a direct gap of only 0.41 eV, so the permittivity is a rough one, from a coarse k-mesh that avoids the points of high symmetry.", "At a charge of 0 or above, the vacancy's holes can bond the anions around it in many ways. So further starting structures brought those anions together, or moved one towards the empty site. The most promising new structures, if any, were also relaxed in r²SCAN+rVV10, and count where it finds them clearly lower. A still lower one isn't ruled out."], "caution": "The crystal's structure or ground state is in some doubt; see the notes after the results.", "structure": {"cell": {"a": 4.607, "c": 8.91}, "sites": [["Ba", "2a", 0, 0, 0], ["Ag", "2c", "1/3", "2/3", 0.25], ["As", "2d", "1/3", "2/3", 0.75]], "relaxed_in": "r²SCAN+rVV10", "starting_structure": "a measured one from the Crystallography Open Database"}, "values": {"host_band_gap_eV": 0.69, "stable_charges": [0, -1, -2], "transition_levels": [{"charges": "0/-1", "above_valence_band_eV": 0.01, "below_conduction_band_eV": 0.68, "kind": "shallow acceptor"}, {"charges": "-1/-2", "above_valence_band_eV": 0.02, "below_conduction_band_eV": 0.67, "kind": "shallow acceptor"}], "formation_energy_with_fermi_level_at_valence_band_top_eV": {"0": 1.37, "-1": 1.38, "-2": 1.4}, "formation_energy_with_fermi_level_in_mid_gap_eV": 0.71, "growth_for_these_energies": {"favours_the_defect": "most", "chemical_potentials_from_elements_at_0_K_eV": {"Ba": -2.67}, "in_equilibrium_with": ["elemental Ag", "solid BaAs₃ from the Materials Project"]}, "opposite_growth": {"chemical_potentials_from_elements_at_0_K_eV": {"Ba": -1.08}, "in_equilibrium_with": ["elemental Ag", "solid Ba₃As₂ (structure by analogy)"], "adds_to_formation_energy_eV": 1.6}}, "ground_state": {"method": "r²SCAN+rVV10", "program": "our DFT code", "energy_above_hull_meV_per_atom": 0, "magnetic_order": "none"}, "notes_on_the_results": {"notes": ["Aligned by the mean electrostatic potential, HSE06's valence-band top lies 0.20 eV below r²SCAN+rVV10's, and its conduction-band bottom 0.19 eV above r²SCAN+rVV10's, whose gap is 0.30 eV with the supercell's settings. Unless it is said below, a deep level stays put while those edges move, so its depth changes by that edge's shift.", "The level (0/−1) is shallow: no deeper state of its hole was found by a search that began in PBEsol, and a hydrogen-like model with a calculated band mass of 0.18 free-electron masses binds it by under 0.01 eV. The level (−1/−2) is shallow: no deeper state of its hole was found by a search that began in PBEsol, and a hydrogen-like model with a calculated band mass of 0.18 free-electron masses binds it by roughly 0.022 eV.", "At a charge of −2, its 6 nearest Ag (at first 3.47 Å away) move about 0.1 Å inwards, and its 6 nearest As (at first 3.47 Å away) move about 0.1 Å outwards.", "The remaining notes are on the crystal's structure and ground state.", "In r²SCAN+rVV10, a gap as narrow as this crystal's is often half the real one, or less."], "on_the_method": {"known_error": "This sort of defect wasn't checked systematically, but donors' levels deeper than 0.1 eV were 0.4 eV from measured ones on average, and anion vacancies' 0.6 eV; formation energies were 0.5 eV off for Schottky and Frenkel pairs, nearly all in halides, and a like calculation of neutral oxygen vacancies was 0.8 eV off."}}, "run_times": {"this_property": ["Our DFT code, r²SCAN single point, 2 runs (6 atoms): 6 s (75 k-points) and 8 s (320 k-points) on 4 vCPUs (AMD EPYC).", "Our DFT code, r²SCAN single point with band energies, 2 runs (6 atoms, 196 k-points): 8 s (bands at 3 k-points) and 19 s (bands at 76 k-points) on 4 vCPUs (AMD EPYC).", "Our DFT code, HSE06 single point (6 atoms, 108 k-points): 23 s on 16 vCPUs (Intel Xeon).", "Our DFT code, r²SCAN single point with band energies (6 atoms, 196 k-points, bands at 4 k-points): 10 s on 4 vCPUs (Intel Xeon).", "Our DFT code, r²SCAN DFPT permittivity and Born charges with their ground state (6 atoms, 75 k-points): 5.0 min on 4 vCPUs (Intel Xeon).", "Our DFT code, r²SCAN DFPT Γ-point phonons with their ground state (6 atoms, 75 k-points): 16 min on 4 vCPUs (Intel Xeon).", "pydefect, finite-size charge corrections, 5 runs: 2 to 3 s each on 4 vCPUs (AMD EPYC), summing to 12 s.", "Its runs, timed or not, include those on the perfect crystal, and any on an element, but not those behind its hull of competing phases."]}}